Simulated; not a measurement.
{"title": "SF₄ breaking its S–F bond, on bare Ge(111), with adatoms and rest atoms (2×2)", "sort": "an etchant's dissociation", "process": "chemical etching, by neutral molecules or atoms in a vacuum, with no ions, light or solvent", "equation": "the surface + SF₄(g) → F (on 1 Ge) + SF₃ (on 1 Ge)", "notation": "A star marks an atom that is bound to the rest of the solid, a dot a dangling bond, and (g) one molecule or atom in the gas.", "surface": "bare Ge(111), with adatoms and rest atoms (2×2).", "molecules": ["SF₄, sulfur tetrafluoride"], "series": [{"series": "A molecule breaks one of its bonds on a bare surface (the surface: bare Ge(111), with adatoms and rest atoms (2×2))", "what_changes": "the etchant", "here": "SF₄"}, {"series": "A molecule breaks one of its bonds on a bare surface (the etchant: SF₄)", "what_changes": "the surface and its site", "here": "bare Ge(111), with adatoms and rest atoms (2×2)"}], "method": {"slab": "The slab was cut from the bulk crystal, with 3 bilayers, adatoms on T4 sites and an H-capped back. The lowest bilayer and its H are held. For this record DFT relaxed all but the 36 held atoms of the slab's 87 (Ge₇₅H₁₂), in a periodic cell of 13.86 by 13.86 Å at 120° (1.66 nm²) that is 27.5 Å high. The cell's sides and the held atoms' places were set beforehand, with our DFT code, another plane-wave PAW code.", "dft": "Plane-wave PAW DFT in VASP 6.6.1, with a cutoff of 500 eV, a 2×2 mesh of k-points shifted from Γ by 0.5 and 0.5 of a step, Gaussian smearing of 0.01 eV and a dipole correction. Each gas is one molecule in a box, at the same cutoff. The PAW datasets are VASP's F_GW_new, Ge_GW, Ge_d, H_GW and S_h, whose projectors are applied in real space on slabs. Of an element's two, the one with the d shell as valence is for its atoms in the bonds that the search named, those that leave, those bound to N, O or F before the step, and a gas's. Structures were converged on r²SCAN+rVV10's own forces, to 0.045 eV/Å unless a doubt says otherwise, by our optimiser, in which a learned potential only chooses the next point. Each energy is then a single point from a fresh start, with its total moment held at a whole number. Where a closed shell on a slab had orbitals that polarise easily, or a narrow gap, a start with opposed moments was tried too, and a triplet if that won, if the gap was narrow or, in r²SCAN+rVV10, if one atom had filled and empty levels close together. A molecule with a small gap was tried at other total moments. Other methods began from r²SCAN+rVV10's moments, and on a slab kept an open shell's total. The lowest state is given, and that search can miss a lower one. The values in HSE06-D3(BJ), rev-vdW-DF2 and RPBE are such single points on r²SCAN+rVV10's structures, and not those methods' own minima or saddles. RPBE has no dispersion term, so can put a state that dispersion binds, as it does a large adsorbed molecule, far too high. Short launches in RPBE start each run, seed its spins, and print the charges of r²SCAN+rVV10's orbitals, which they then hold still. Their energies and forces, of which VASP can warn, aren't used. HSE06's exact exchange is on VASP's coarser grid (PRECFOCK = Fast), which by an estimate puts about 1% of such cases off by 0.02 to 0.05 eV, or over 10% of a small value.", "search": "Paths were searched with the potential PET-MAD (PET-MAD-S 1.6, learned from r²SCAN without spin), with D3(BJ) added. From 8 choices of reacting atoms it relaxed 112 poses with the bonds half made, tried to climb from 16 of them to saddles, and drove the bonds from 10 other starts, and found 10 paths, repeats included. The choices were of these sorts: with only F drawn to Ge; with F drawn to Ge and S to Ge. 5 of the lowest paths were then tried in DFT. The record gives one that runs downhill from the gas if there is one, and otherwise the lowest, preferring those without side reactions. Each saddle has a negative curvature in DFT, and was followed down on both sides. A lower path, or another reaction altogether, may exist. Any barrier between the gas and the path's start wasn't searched for in DFT. Beside those counts, a second search from 40 new starts, with another learned potential, offered DFT no further path. The lowest product was also sought by a second search, from new starts.", "zero_point_terms": "They are harmonic, from the vibrations of 9 atoms at and around the reacting bonds, with all the others held. DFT's are from central differences of 0.03 Å, which soften the turning of an X–H, so that a free H₂'s or HF's reads up to about 200i cm⁻¹. "}, "known_errors": ["This sort of step hasn't been checked against measurements. Where 17 saddles from the same search were set against experiments, mostly for small molecules on silicon and metals, r²SCAN+rVV10's energy from the gas was off by 0.38 eV on average (70% of their mean size), and too low in 16. These checks, and any counts of repeated searches, are from calculations in our DFT code, another code. The quickest 26 of 28 steps that were searched afresh in both codes had the same sort of outcome, though in one a search found only a part of the path. Their r²SCAN+rVV10 barriers and other energies differed by a mean 0.018 eV (under 2%), and by at most 0.05 eV but for two reaction energies (0.13 and 0.28 eV), whose searches probably found different products. The other 2 weren't compared.", "In a random 44 steps with a whole barrier, a harder search from another seed moved that by a mean 0.04 eV (3%), and lowered no highest saddle by over 0.05 eV, but in two it found only a barrier 0.3 or 0.5 eV (5 or 48%) higher. Of eight with a partial or stray path, it lowered one by 1.05 eV (75% of those barriers' mean). Of 11 with no barrier, it gave a saddle in one. ", "Energies are electronic ones, extrapolated to no smearing, with no zero-point, thermal or entropy terms and no spin–orbit coupling. They hold for this slab and coverage, and the slab's size wasn't varied for this case.", "The usual search tries only some starts, at nearby pairs of sites, so for a dissociation it can miss a much easier route, such as an attack from another side or by a farther atom."], "doubts": ["Some of these results are doubtful; see the notes after them."], "reacting_bonds": {"mechanism_searched": "One S–F bond parts. The halves were drawn towards open atoms of the surface, but are free to end anywhere, or to part further.", "site_and_mechanism": "with only F drawn to Ge", "bonds_to_break": ["F91–S88"], "pairs_that_the_search_drew_together": ["Ge63–F91"]}, "outcome": "One saddle was found on the path.", "values": [{"quantity": "barrier", "definition": "The energy of the saddle less that of the path's start.", "eV": {"r²SCAN+rVV10": 0.07, "HSE06-D3(BJ)": 0.15, "rev-vdW-DF2": 0.06, "RPBE": 0.17}}, {"quantity": "saddle's energy from the gas", "definition": "The energy of the saddle less that of the reactants apart. It's negative where the saddle lies below the gas's level.", "eV": {"r²SCAN+rVV10": -0.4, "HSE06-D3(BJ)": -0.21, "rev-vdW-DF2": -0.39, "RPBE": 0.21}}, {"quantity": "reverse barrier", "definition": "The energy of the saddle less that of the path's end.", "eV": {"r²SCAN+rVV10": 1.87, "HSE06-D3(BJ)": 2.0, "rev-vdW-DF2": 1.67, "RPBE": 1.69}}, {"quantity": "largest rise", "definition": "Each method's own largest rise from one state to a later one, between the reactants and the products, among the states that it calculated. In r²SCAN+rVV10 it's from the path's start to the saddle.", "eV": {"r²SCAN+rVV10": 0.07, "HSE06-D3(BJ)": 0.15, "rev-vdW-DF2": 0.06, "RPBE": 0.21}}, {"quantity": "adsorption energy", "definition": "The energy of the path's start less that of the reactants apart. It's negative where the gas binds, before it reacts. Only places near the reacting sites were searched.", "eV": {"r²SCAN+rVV10": -0.47, "HSE06-D3(BJ)": -0.37, "rev-vdW-DF2": -0.44, "RPBE": 0.04}}, {"quantity": "reaction energy", "definition": "The energy of the path's end less that of the reactants apart. It's negative where the step releases energy. The product is the minimum in which this path ends, and may not be the lowest.", "eV": {"r²SCAN+rVV10": -2.27, "HSE06-D3(BJ)": -2.21, "rev-vdW-DF2": -2.06, "RPBE": -1.48}}], "notes": ["A separate search over sites and conformers found no product of this equation alone that lies more than 0.05 eV below this path's."], "states": {"about": "All of these are r²SCAN+rVV10's, unless a key names another method. An atom's number is its place in the cell, and a bonded neighbour is any atom within about 1.3 times the sum of the covalent radii, which at a saddle can be a mere contact. Energies count from the surface before the step, with any arriving gas far away. An imaginary wavenumber is from DFT's curvature along a direction that the optimiser's model gave, so its size is roughly a lower limit. A slab's gap and edges are those of the whole thin slab at its k-points, surface states and underside included, so they aren't the material's own. Those points omit Γ, so they can overstate even the slab's gap, and serve only to compare states. Where a molecule has no bound empty level, its LUMO is a state of its box. The dipole is the whole cell's, and is positive where its positive end is on top. Bader's charges are left out where their basins were doubtful, and on a slab with covalent bonds between like atoms, where their signs can mislead. Hirshfeld's are on another scale, and are usually several times smaller. ", "in_order": [{"state": "the surface before the step", "is": "a minimum", "bonded_neighbours_Å": {"Ge63": "Ge59 2.48, Ge51 2.48, Ge50 2.48"}, "hirshfeld_charges_e": {"Ge63": -0.06}, "gap_eV": {"r²SCAN+rVV10": 0.59, "HSE06-D3(BJ)": 0.86}, "band_edges_from_the_vacuum_eV": {"r²SCAN+rVV10": {"highest_filled": -4.79, "lowest_empty": -4.2}, "HSE06-D3(BJ)": {"highest_filled": -4.87, "lowest_empty": -4.01}}, "dipole_e_Å": -0.23}, {"state": "the arriving gas", "is": "a molecule of SF₄", "lengths_Å": {"F91–S88": 1.67}, "bonded_neighbours_Å": {"S88": "F89 1.56, F90 1.56, F91 1.67, F92 1.67", "F91": "S88 1.67"}, "hirshfeld_charges_e": {"S88": 0.54, "F91": -0.2}, "homo_lumo_gap_eV": {"r²SCAN+rVV10": 5.7, "HSE06-D3(BJ)": 7.05}}, {"state": "the path's start", "is": "a minimum", "energy_eV": -0.47, "lengths_Å": {"F91–S88": 1.72, "Ge63–F91": 3.31}, "bonded_neighbours_Å": {"Ge63": "Ge59 2.45, Ge51 2.45, Ge50 2.46, S88 2.81", "S88": "F89 1.58, F90 1.61, F92 1.70, F91 1.72, Ge63 2.81", "F91": "S88 1.72"}, "hirshfeld_charges_e": {"Ge63": -0.05, "S88": 0.46, "F91": -0.21}, "gap_eV": {"r²SCAN+rVV10": 0.6, "HSE06-D3(BJ)": 0.87}, "dipole_e_Å": -0.68, "other_bonds_since_the_reactants": "Ge63–S88 formed"}, {"state": "the saddle", "is": "a saddle", "energy_eV": -0.4, "lengths_Å": {"F91–S88": 1.88, "Ge63–F91": 3.27}, "bonded_neighbours_Å": {"Ge63": "Ge51 2.44, Ge50 2.45, Ge59 2.45, S88 2.67", "S88": "F89 1.58, F90 1.64, F92 1.66, F91 1.88, Ge63 2.67", "F91": "S88 1.88, Ge74 2.34"}, "hirshfeld_charges_e": {"Ge63": -0.04, "S88": 0.45, "F91": -0.24}, "gap_eV": {"r²SCAN+rVV10": 0.6, "HSE06-D3(BJ)": 0.87}, "dipole_e_Å": -0.67, "other_bonds_since_the_reactants": "Ge74–F91 formed"}, {"state": "the path's end", "is": "a minimum", "energy_eV": -2.27, "lengths_Å": {"F91–S88": 4.61, "Ge63–F91": 5.68}, "bonded_neighbours_Å": {"Ge63": "S88 2.37, Ge51 2.43, Ge59 2.44, Ge50 2.44", "S88": "F90 1.60, F89 1.72, F92 1.76, Ge63 2.37", "F91": "Ge74 1.77"}, "hirshfeld_charges_e": {"Ge63": 0.05, "S88": 0.35, "F91": -0.26}, "gap_eV": {"r²SCAN+rVV10": 0.55, "HSE06-D3(BJ)": 0.82}, "dipole_e_Å": -0.71, "other_bonds_since_the_reactants": "Ge63–S88 and Ge74–F91 formed"}]}, "structures": {"about": "Positions in Å of the reacting groups and the atoms that hold them, with the vacuum along +z. The minima and saddles are r²SCAN+rVV10's. The slab is periodic in its plane, so two bonded atoms may be printed a cell apart.", "the path's start": "Ge50 2.20 4.02 14.21; Ge51 -1.08 5.92 14.23; Ge59 -1.09 2.10 14.23; Ge63 0.01 4.01 15.31; Ge74 2.30 7.99 16.26; S88 1.06 4.21 17.91; F89 -0.43 4.03 18.40; F90 1.61 4.34 19.42; F91 0.75 5.90 17.93; F92 1.22 2.52 18.02", "the saddle": "Ge50 2.23 4.01 14.16; Ge51 -1.10 5.95 14.20; Ge59 -1.10 2.09 14.24; Ge63 0.02 4.03 15.21; Ge74 2.19 7.79 16.32; S88 1.03 4.23 17.68; F89 -0.45 4.48 18.17; F90 1.54 4.41 19.23; F91 1.08 6.11 17.51; F92 0.83 2.61 17.92", "the path's end": "Ge50 2.37 4.03 14.21; Ge51 -1.15 6.07 14.20; Ge59 -1.16 1.96 14.21; Ge63 0.00 4.02 14.79; Ge74 2.31 8.01 16.47; S88 0.03 4.05 17.16; F89 -0.87 5.51 17.17; F90 -1.33 3.29 17.55; F91 2.28 7.92 18.23; F92 0.76 2.45 17.05"}, "notes_on_the_results": {"doubts": ["The (2×2) pattern is a model of the real face's larger c(2×8) reconstruction."]}, "run_times": ["search for the step's paths with the learned potential PET-MAD and D3(BJ) (92 atoms): 1,782 s on 16 vCPUs (AMD EPYC).", "starts for a second search with the learned potential PET-MAD and D3(BJ) (92 atoms): 189 s on 8 vCPUs (Intel Xeon).", "searches for saddles and their ends with a learned potential, and not DFT (92 atoms): 103 s on one shared H100.", "r²SCAN+rVV10 relaxation in VASP, with the learned potential PET-MAD choosing the steps, 8 runs (87 to 92 atoms): 611 to 1,648 s each on 32 vCPUs (AMD EPYC, Intel Xeon).", "r²SCAN+rVV10 single point in VASP, after a rough start in RPBE, 11 runs (87 to 92 atoms): 2,247 to 4,889 s each on 32 vCPUs (AMD EPYC).", "r²SCAN+rVV10 relaxation of a molecule in VASP, with the learned potential PET-MAD choosing the steps (5 atoms): 310 s on 8 vCPUs (AMD EPYC).", "r²SCAN+rVV10 single point of a molecule in VASP, after a rough start in RPBE (5 atoms): 101 s on 8 vCPUs (AMD EPYC).", "r²SCAN+rVV10 search for saddles and their ends in VASP, with the learned potential PET-MAD choosing the steps (92 atoms): 22,538 s on 32 vCPUs (AMD EPYC).", "search for the lowest product with the learned potential PET-MAD and D3(BJ) (92 atoms): 464 s on 16 vCPUs (AMD EPYC).", "first guesses at the step's saddles with the learned potential PET-MAD and D3(BJ) (92 atoms): 489 s on 16 vCPUs (AMD EPYC).", "relaxations with a learned potential, and not DFT (92 atoms): 50 s on one shared H100.", "checks of the proposed structures with the learned potential PET-MAD and D3(BJ) (92 atoms): 12 s on 8 vCPUs (Intel Xeon).", "rev-vdW-DF2 single point of a molecule in VASP, after a rough start in RPBE (5 atoms): 42 s on 8 vCPUs (AMD EPYC).", "RPBE single point of a molecule in VASP, after a rough start in RPBE (5 atoms): 24 s on 8 vCPUs (AMD EPYC).", "HSE06-D3(BJ) single point of a molecule in VASP, after a rough start in RPBE (5 atoms): 31 s on 8 vCPUs (AMD EPYC).", "a single point in VASP, with no result as it ran out of memory: 512 s on 16 vCPUs (Intel Xeon).", "rev-vdW-DF2 single point in VASP, after a rough start in RPBE, 4 runs (87 to 92 atoms): 709 to 836 s each on 32 vCPUs (AMD EPYC, Intel Xeon).", "RPBE single point in VASP, after a rough start in RPBE (87 atoms): 600 s on 16 vCPUs (AMD EPYC).", "HSE06-D3(BJ) single point in VASP, after a rough start in RPBE, 4 runs (87 to 92 atoms): 1,058 to 10,446 s each on 32 vCPUs (AMD EPYC, Intel Xeon).", "RPBE single point in VASP, after a rough start in RPBE, 3 runs (92 atoms): 445 to 617 s each on 32 vCPUs (AMD EPYC, Intel Xeon).", "r²SCAN+rVV10 force constants by finite differences in VASP, 4 runs (87 to 92 atoms): 8,384 to 16,700 s each on 32 vCPUs (AMD EPYC, Intel Xeon).", "r²SCAN+rVV10 force constants by finite differences in VASP (5 atoms): 965 s on 8 vCPUs (Intel Xeon)."]}